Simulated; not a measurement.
{"material": "amorphous SiO₂/largely crystalline HfO₂ with an oxide layer of 75% Sr and 25% Ba", "family": "dipole layers between amorphous silica and largely crystalline hafnia", "design": {"dopant": "Ba", "codopant": "Sr", "share": 75}, "added_cations_1e14_per_cm2": {"Ba": 1.81, "Sr": 5.44}, "method": "Learned potentials made this structure. NEP89 quenched the two films, and PET-MAD relaxed them, and then, with every mass set to 25 u, melted the middle of the stack at 5000 K, held it at 3200 K for 4.5 ps, cooled it to 1400 K in 9 ps and then to 100 K, and relaxed it. r²SCAN at 500 eV (PAW, Γ point, dipole correction) then relaxed it for up to 12 steps, towards 0.12 eV/Å. Atoms tagged 0 stayed where the potentials put them, and those tagged 2 moved as one body. The undoped stacks' and crystalline oxides' values were calculated beforehand in the DFT code, with the same PAW files. A threshold shift is the vacuum step of a blank, which is the same stack with a layer of HfO₂, less this stack's.", "check_against_measurements": "This method missed its check: for six elements, differences between mean shifts were 0.32 V off, where 0.25 was allowed and predicting no change gives 0.44. That supports a large change's direction, and not its size. The other quantities are unchecked. No measured shift was compared for Ba. Measured with Sr alone, in other stacks: the most negative of five caps of unknown dose (Kirsch et al., Applied Physics Letters, 2008), whose shifts were 0.25 to 0.6 V in size (Sivasubramani et al., VLSI Symposium 2007).", "limits": "There is no silicon channel, gate metal or fixed charge, and the layer was put at the interface by hand. The potentials have no explicit long-range electrostatics. PET-MAD's energies favour large dipoles more than r²SCAN's do, so it probably exaggerates differences between layers. The slab's free faces can set its gap. The melt's height is fixed by an assumed volume for each oxide, which the added thickness mostly repeats.", "note": "This is one small glass. Its step scatters from glass to glass by 0.6 to 1.2 V, depending on the layer, so only the mean of many is a prediction. A state's shares are as the DFT code divides it among the atoms, and another division would give other shares.", "zero_of_the_shifts": "The blank only adds HfO₂ to HfO₂, which should shift nothing, yet its vacuum step lies 0.26 ± 0.05 V from that of the stack with no layer, for an unknown cause. So the zero of these shifts is unsure by about that much, and those from the blank were mostly more negative than the measured ones.", "threshold_shift_of_all_cells_V": {"mean": -1.08, "standard_error": 0.088, "cells": 127, "mean_from_the_stack_with_no_layer": -0.823}, "r2SCAN": {"vacuum_step_hafnia_less_silica_eV": -1.177, "slab_gap_eV": 4.02, "highest_filled_state_shares": {"O": 0.96, "Si": 0.03, "Hf": 0.01, "Sr": 0.01, "Ba": 0.0}, "lowest_empty_state_shares": {"O": 0.39, "Si": 0.0, "Hf": 0.61, "Sr": 0.0, "Ba": 0.0}, "threshold_shift_V": 0.63, "largest_force_left_eV_per_angstrom": 0.1, "dopants": {"Ba": {"effective_coordination_number": 5.7, "oxygen_bond_angstrom": 2.752, "share_of_its_oxygens_on_Si": 0.31, "share_of_its_oxygens_on_Hf": 0.77}, "Sr": {"effective_coordination_number": 6.03, "oxygen_bond_angstrom": 2.582, "share_of_its_oxygens_on_Si": 0.28, "share_of_its_oxygens_on_Hf": 0.86}}, "Si_O_Si_bridges": 43, "oxygens_on_one_Si": 10, "O_O_bonds": 0}, "structure_from_the_learned_potentials": {"cell_angstrom": [10.5, 10.5, 29.0], "elements": "O O Si Si O O O O O Si O O O Si Si Si O O Si O Si O O Si O Si O Si O O O O O O O Si Si O Si O Si Si Si O O O Si Si O Si O O O O Si O O Si O O O O O O Si O O O O O Si O Hf O O O O Hf Hf Hf O O O O O Hf O Hf O Hf O O O O Hf Hf O O Hf O O O Hf Hf Hf O O O O Hf O O Hf O O Hf Hf O O O O O O O O Hf O Hf O O O O Hf O O O Hf Hf O Hf O O Hf O Sr Ba Sr Sr O O Sr O O O Sr O Ba O Sr O", "tags": "0101110001010011111010110011101101100000001000010100000110111011010100112212122211112121211122221212111212221122211211221221111211121221222112121111111111111111", "positions_angstrom": [[4.548, 9.423, 6.108], [9.831, 3.484, 9.191], [1.286, 8.733, 8.717], [0.638, 2.577, 9.56], [9.266, 8.836, 14.368], [4.01, 0.236, 10.125], [8.358, 1.677, 8.278], [8.595, 7.397, 7.572], [8.01, 4.345, 7.383], [4.459, 6.487, 10.113], [7.079, 8.586, 5.618], [0.537, 1.591, 10.857], [4.397, 6.359, 8.495], [4.321, 5.8, 6.998], [4.798, 9.569, 11.01], [10.472, 9.912, 14.089], [8.746, 8.849, 9.462], [7.652, 5.852, 12.641], [8.82, 6.706, 11.806], [0.946, 1.65, 8.26], [9.343, 7.406, 9.0], [2.76, 8.645, 8.03], [6.046, 1.559, 9.521], [8.408, 1.475, 14.864], [8.089, 6.135, 5.392], [7.242, 4.876, 6.039], [6.451, 9.714, 10.737], [4.428, 1.714, 9.566], [8.413, 1.257, 16.483], [6.336, 0.711, 5.136], [4.343, 8.078, 10.446], [3.224, 5.606, 10.701], [6.229, 2.314, 7.176], [5.746, 5.763, 10.841], [2.633, 3.783, 12.507], [0.662, 1.818, 6.649], [0.393, 9.435, 6.042], [3.767, 2.085, 8.11], [6.037, 2.273, 5.578], [2.039, 2.406, 6.074], [8.977, 3.139, 7.847], [6.831, 1.205, 8.176], [0.199, 0.017, 11.13], [0.237, 0.528, 5.743], [6.647, 10.227, 7.555], [4.456, 2.57, 5.437], [3.451, 2.866, 6.693], [8.023, 9.375, 10.786], [1.895, 8.942, 5.6], [2.955, 4.012, 10.976], [9.952, 2.892, 6.564], [6.951, 3.549, 5.066], [3.434, 4.455, 6.975], [9.718, 8.455, 5.449], [8.378, 7.651, 5.984], [4.142, 2.955, 10.562], [1.731, 3.673, 9.954], [3.227, 8.516, 6.456], [0.658, 9.956, 12.583], [7.06, 0.607, 14.552], [9.051, 0.068, 11.19], [3.613, 6.975, 6.128], [5.13, 6.961, 13.075], [5.843, 4.449, 13.488], [6.135, 9.835, 6.058], [8.871, 6.377, 10.175], [0.512, 7.299, 8.894], [8.137, 8.206, 11.906], [0.296, 9.447, 7.655], [5.799, 5.492, 6.432], [5.956, 5.742, 12.484], [1.071, 9.59, 10.093], [1.514, 0.154, 22.404], [5.349, 8.908, 21.925], [9.073, 6.096, 19.163], [0.146, 0.157, 23.877], [1.3, 5.14, 17.912], [9.351, 1.903, 23.504], [1.514, 7.154, 22.403], [9.351, 8.902, 23.507], [4.32, 7.9, 18.769], [7.159, 4.01, 16.659], [4.209, 3.325, 19.096], [5.295, 9.291, 15.906], [5.394, 7.156, 23.883], [5.354, 7.514, 16.91], [8.206, 0.153, 23.932], [0.356, 5.31, 19.67], [2.626, 1.904, 22.12], [7.246, 5.527, 19.577], [1.483, 3.619, 20.333], [6.528, 1.757, 18.236], [0.147, 7.156, 23.877], [8.206, 3.654, 23.931], [4.099, 8.902, 23.508], [6.763, 7.154, 22.409], [4.25, 0.134, 19.256], [0.099, 5.409, 21.92], [3.274, 1.711, 19.773], [7.874, 1.904, 22.121], [5.802, 5.622, 18.263], [6.683, 9.172, 18.044], [7.379, 4.948, 14.967], [1.514, 3.654, 22.403], [5.382, 3.417, 17.422], [8.206, 7.153, 23.934], [5.395, 0.155, 23.882], [7.875, 5.405, 22.12], [9.233, 5.613, 15.383], [7.765, 1.843, 19.7], [7.877, 8.903, 22.121], [5.395, 3.655, 23.883], [4.098, 5.403, 23.509], [9.347, 0.609, 19.385], [9.452, 3.255, 19.232], [4.099, 1.902, 23.51], [6.42, 0.397, 16.601], [9.836, 0.907, 14.256], [0.1, 8.908, 21.92], [5.348, 5.408, 21.926], [1.497, 3.709, 15.365], [0.146, 3.655, 23.875], [2.954, 3.654, 23.931], [1.386, 6.481, 14.917], [3.55, 7.076, 16.288], [0.356, 1.831, 19.741], [5.029, 1.771, 16.241], [6.764, 0.153, 22.41], [6.877, 0.136, 20.376], [6.753, 7.318, 20.3], [6.944, 3.673, 20.297], [2.954, 0.153, 23.932], [2.35, 5.252, 16.204], [0.099, 1.908, 21.918], [2.628, 8.904, 22.117], [1.651, 0.364, 20.383], [9.35, 5.403, 23.505], [6.762, 3.654, 22.409], [5.348, 1.909, 21.925], [10.219, 7.395, 15.482], [1.821, 1.775, 18.369], [2.953, 7.153, 23.93], [5.537, 9.15, 19.706], [2.626, 5.404, 22.119], [9.14, 8.666, 19.415], [2.213, 9.29, 17.585], [3.702, 5.699, 19.775], [6.587, 8.78, 13.826], [4.497, 9.708, 12.56], [6.635, 6.714, 15.585], [4.045, 2.834, 14.205], [10.383, 8.043, 17.29], [4.158, 4.349, 16.166], [1.158, 9.338, 15.031], [9.875, 3.472, 16.726], [8.457, 3.053, 14.466], [0.212, 4.139, 13.208], [1.427, 6.849, 20.228], [2.995, 8.034, 13.682], [10.193, 6.528, 12.533]]}, "structure_after_r2SCAN": {"cell_angstrom": [10.5, 10.5, 29.0], "elements": "O O Si Si O O O O O Si O O O Si Si Si O O Si O Si O O Si O Si O Si O O O O O O O Si Si O Si O Si Si Si O O O Si Si O Si O O O O Si O O Si O O O O O O Si O O O O O Si O Hf O O O O Hf Hf Hf O O O O O Hf O Hf O Hf O O O O Hf Hf O O Hf O O O Hf Hf Hf O O O O Hf O O Hf O O Hf Hf O O O O O O O O Hf O Hf O O O O Hf O O O Hf Hf O Hf O O Hf O Sr Ba Sr Sr O O Sr O O O Sr O Ba O Sr O", "tags": "0101110001010011111010110011101101100000001000010100000110111011010100112212122211112121211122221212111212221122211211221221111211121221222112121111111111111111", "positions_angstrom": [[4.548, 9.423, 6.108], [9.84, 3.493, 9.181], [1.286, 8.733, 8.717], [0.663, 2.609, 9.541], [9.357, 8.917, 14.311], [4.044, 0.256, 10.127], [8.358, 1.677, 8.278], [8.595, 7.397, 7.572], [8.01, 4.345, 7.383], [4.502, 6.512, 10.108], [7.079, 8.586, 5.618], [0.59, 1.631, 10.842], [4.397, 6.359, 8.495], [4.321, 5.8, 6.998], [4.869, 9.596, 10.99], [10.572, 9.991, 14.072], [8.793, 8.873, 9.443], [7.714, 5.876, 12.617], [8.861, 6.742, 11.774], [0.946, 1.65, 8.26], [9.352, 7.415, 8.991], [2.76, 8.645, 8.03], [6.06, 1.593, 9.517], [8.509, 1.537, 14.836], [8.089, 6.135, 5.392], [7.242, 4.876, 6.039], [6.514, 9.767, 10.693], [4.444, 1.736, 9.561], [8.504, 1.332, 16.455], [6.336, 0.711, 5.136], [4.432, 8.109, 10.414], [3.26, 5.643, 10.693], [6.229, 2.314, 7.176], [5.79, 5.776, 10.821], [2.642, 3.801, 12.458], [0.662, 1.818, 6.649], [0.393, 9.435, 6.042], [3.767, 2.085, 8.11], [6.037, 2.273, 5.578], [2.039, 2.406, 6.074], [8.977, 3.139, 7.847], [6.831, 1.205, 8.176], [0.261, 0.056, 11.118], [0.237, 0.528, 5.743], [6.647, 10.227, 7.555], [4.456, 2.57, 5.437], [3.451, 2.866, 6.693], [8.08, 9.414, 10.762], [1.895, 8.942, 5.6], [2.976, 4.052, 10.934], [9.952, 2.892, 6.564], [6.951, 3.549, 5.066], [3.434, 4.455, 6.975], [9.718, 8.455, 5.449], [8.378, 7.651, 5.984], [4.165, 2.997, 10.529], [1.758, 3.716, 9.901], [3.227, 8.516, 6.456], [0.756, 10.046, 12.572], [7.181, 0.649, 14.51], [9.114, 0.091, 11.186], [3.613, 6.975, 6.128], [5.219, 7.002, 13.05], [5.909, 4.481, 13.47], [6.135, 9.835, 6.058], [8.868, 6.39, 10.157], [0.512, 7.299, 8.894], [8.174, 8.236, 11.87], [0.296, 9.447, 7.655], [5.799, 5.492, 6.432], [6.019, 5.765, 12.46], [1.098, 9.606, 10.082], [1.623, 0.255, 22.32], [5.458, 9.009, 21.84], [9.167, 6.178, 19.099], [0.254, 0.258, 23.792], [1.408, 5.23, 17.845], [9.46, 2.004, 23.42], [1.622, 7.255, 22.318], [9.46, 9.003, 23.422], [4.409, 7.981, 18.738], [7.291, 4.116, 16.648], [4.312, 3.41, 19.008], [5.371, 9.362, 15.839], [5.503, 7.258, 23.799], [5.457, 7.599, 16.876], [8.314, 0.254, 23.848], [0.456, 5.408, 19.593], [2.735, 2.005, 22.036], [7.346, 5.621, 19.511], [1.601, 3.716, 20.249], [6.61, 1.832, 18.172], [0.255, 7.257, 23.793], [8.314, 3.755, 23.847], [4.207, 9.003, 23.424], [6.871, 7.255, 22.325], [4.352, 0.233, 19.164], [0.207, 5.51, 21.835], [3.362, 1.809, 19.674], [7.983, 2.005, 22.036], [5.898, 5.721, 18.204], [6.768, 9.233, 17.976], [7.464, 5.019, 14.929], [1.622, 3.755, 22.319], [5.497, 3.504, 17.35], [8.314, 7.254, 23.849], [5.503, 0.256, 23.797], [7.983, 5.506, 22.036], [9.326, 5.678, 15.299], [7.861, 1.938, 19.616], [7.985, 9.004, 22.036], [5.503, 3.756, 23.799], [4.207, 5.504, 23.425], [9.45, 0.708, 19.304], [9.564, 3.365, 19.167], [4.208, 2.003, 23.426], [6.497, 0.474, 16.53], [9.952, 0.99, 14.258], [0.208, 9.009, 21.836], [5.457, 5.509, 21.841], [1.6, 3.778, 15.305], [0.254, 3.756, 23.791], [3.062, 3.756, 23.847], [1.492, 6.561, 14.877], [3.652, 7.145, 16.269], [0.455, 1.93, 19.648], [5.149, 1.872, 16.147], [6.872, 0.254, 22.325], [6.991, 0.219, 20.29], [6.867, 7.424, 20.217], [7.049, 3.764, 20.212], [3.062, 0.254, 23.847], [2.449, 5.32, 16.138], [0.207, 2.01, 21.834], [2.736, 9.005, 22.032], [1.762, 0.463, 20.295], [9.459, 5.504, 23.421], [6.871, 3.755, 22.325], [5.456, 2.01, 21.841], [10.308, 7.463, 15.405], [1.909, 1.867, 18.269], [3.062, 7.254, 23.846], [5.621, 9.249, 19.646], [2.735, 5.505, 22.034], [9.12, 8.774, 19.292], [2.215, 9.264, 17.713], [3.793, 5.762, 19.69], [6.696, 8.829, 13.792], [4.604, 9.747, 12.545], [6.731, 6.79, 15.549], [4.044, 2.878, 14.164], [10.395, 8.094, 17.219], [4.262, 4.422, 16.102], [1.242, 9.415, 15.026], [9.985, 3.543, 16.659], [8.531, 3.115, 14.433], [0.251, 4.204, 13.154], [1.543, 6.949, 20.136], [3.187, 8.159, 13.843], [10.241, 6.594, 12.491]]}, "run_times": ["melt and quench of 2 cells with the learned potential PET-MAD, 64 runs (160 atoms): 2,636 to 7,212 s each on 4 vCPUs (AMD EPYC, Intel Xeon).", "r²SCAN relaxation, 127 runs (160 atoms): 93 to 1,221 s each on 16 vCPUs (AMD EPYC, Intel Xeon).", "HSE06 single point, 4 runs (160 atoms): 686 to 1,504 s each on 16 vCPUs (AMD EPYC, Intel Xeon)."]}